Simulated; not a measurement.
{"property": "adsorption energy", "adsorbate": "Hhfac", "adsorbate_name": "hexafluoroacetylacetone (enol)", "adsorbate_formula": "C5H2F6O2", "surface": "α-quartz SiO₂(0001) with 9.7 geminal silanols per nm²", "series": ["Adsorption of the β-diketones on α-quartz SiO₂(0001) with 9.7 geminal silanols per nm², changing the end groups", "Adsorption of Hhfac on hydroxylated SiO₂, changing its form and face"], "definition": "The energy of the slab with one adsorbate, less those of the relaxed clean slab and the free adsorbate, so that a negative one means binding. It has no zero-point, thermal or spin–orbit term.", "method": "Plane-wave PAW DFT, with a dipole correction and Gaussian smearing of 0.01 eV, extrapolated to none. r²SCAN+rVV10 relaxed the slabs at a cutoff of 570 eV with the Γ point. rev-vdW-DF2, RPBE-D3, HSE06-D3 and ωB97M-V are self-consistent single points on those structures, at 510 eV (570 for ωB97M-V). D3 is the dftd3 library's, with zero damping for RPBE and Becke–Johnson damping for HSE06. The free adsorbate is in a box, at Γ, relaxed from a conformer that the learned potential OrbMol chose. The DFT code's cutoffs are the middle of a smooth edge, and its single points have its search for lower electronic states. The slab's runs have no spin, and that with the adsorbate was tested for a magnetic state.", "slab": "The slab was cut from the bulk crystal, with five planes of Si. Its lowest layers are held at the bulk's places, and their cut bonds are capped with OH. Its top was annealed with the learned potential PET-MAD-S 1.6, and r²SCAN+rVV10 then chose among several forms. Its cell has 35 Si, 84 O and 28 H, and one adsorbate on one side, which is 0.70 per nm².", "search": "The learned potential PET-MAD with D3 and another learned potential proposed poses from 240 starts and 48 further moves. DFT took a few steps in 10 trials, and went on to relax 4. The search was for the whole molecule, and didn't look for its reactions, whose products may lie much lower. Starts were put in contact, so a barrier may lie between the gas and a structure here.", "known_errors": "Against 14 measured energies of small molecules on hydroxylated silica, r²SCAN+rVV10 failed our check. It missed them by 0.51 eV on average (95% of their mean), mostly binding too strongly, and changes between like cases by 0.30 eV (326%). The other methods' errors in the energies were 83% in rev-vdW-DF2, 78% in RPBE-D3, 101% in HSE06-D3 and 93% in ωB97M-V. All but one of those cases set a powder against the best site of a small patch of glass, which has deep hollows and strained Si. They leave out additions across a Si–O bond, by a rule made after the first results. On quartz, the one crystal, r²SCAN+rVV10's error was 5%. None of those adsorbates had F. In 76 adsorptions of molecules on silicon and, less often, its oxide and nitride, mostly weak ones, the mean differences from our values corrected to CCSD(T) were 8% (0.05 eV) for r²SCAN+rVV10, 10% for rev-vdW-DF2, 12% for ωB97M-V, 15% for RPBE-D3 and 17% for HSE06-D3. In 70 random cases, two searches that were at least as thorough as this one differed by over 0.05 eV in five (by up to 1.2 eV, or about 50%), and in a sixth only one of them found a minimum with the molecule whole. So a lower structure is missed in a few per cent or more. In 25 cases, 1.3 to 2 times the area moved the energy by 0.02 eV on average (1%), and 0.19 at most. In 27 cases on nine crystalline faces, a slab half as thick again moved it by 0.01 eV on average (1%) and 0.08 at most, but on rutile TiO₂(110) the thickness moved it by up to 0.3 eV (12%).", "adsorption_energy_eV": {"r²SCAN+rVV10": -0.64, "rev-vdW-DF2": -0.5, "RPBE-D3": -0.34, "HSE06-D3": -0.5, "ωB97M-V": -0.6}, "agreement": "The 5 functionals agree on the sign. They span 0.30 eV, or 47% of r²SCAN+rVV10's value.", "log10_of_the_desorption_rate_per_s": {"about": "Only an estimate, which takes the binding energy for the barrier. Its prefactor of 1e16 per second is assumed, and could be off by two or three powers of ten. Each 0.1 eV of error in the energy is about another, and r²SCAN+rVV10 mostly binds too strongly, so the true rate is probably higher, and may lie outside the range. A reaction may come first.", "150 °C": {"r²SCAN+rVV10": 8, "range_over_the_functionals": [8, 12]}, "300 °C": {"r²SCAN+rVV10": 10, "range_over_the_functionals": [10, 13]}}, "in_r²SCAN+rVV10": {"geometry": {"about": "A bond here is a distance within 0.4 Å of the sum of two covalent radii, or 0.3 Å with H.", "binding": "No atom of it is within bonding distance of the surface. It accepts 1 hydrogen bond.", "hydrogen_bonds_ang": [{"surface O–H···O": 1.74}], "height_of_its_lowest_F_over_the_outermost_O_ang": 1.82, "its_most_changed_bonds_free_and_adsorbed_ang": {"C–O": [[1.233, 1.248], [1.307, 1.302]], "C–C": [[1.428, 1.413], [1.363, 1.368], [1.541, 1.537], [1.518, 1.522]], "C–F": [[1.324, 1.336], [1.345, 1.333], [1.338, 1.331], [1.338, 1.344]]}, "largest_move_in_the_slab_but_for_H_ang": {"O": 0.33}, "shortest_distance_to_its_periodic_images_ang": 6.59}, "parts_of_the_energy_eV": {"straining_the_slab": 0.22, "straining_the_adsorbate": 0.04, "joining_the_two_in_those_shapes": -0.9}, "rVV10's_term_within_the_whole_eV": -0.38, "bader_charges_e": {"net_on_the_adsorbate's_atoms": -0.01, "at_its_closest_bonds_before_and_after": {"surface H (which had bonds to 1 O)": [0.64, 0.66], "adsorbate O (which had bonds to 1 C)": [-1.15, -1.19]}}, "dipole_of_the_free_adsorbate_debye": 0.79, "shift_of_the_vacuum_level_on_adsorption_eV": -0.26, "other_relaxed_structures": [{"binding": "No atom of it is within bonding distance of the surface, and it has no ordinary hydrogen bond.", "energy_from_the_same_zero_eV": -0.58}, {"binding": "No atom of it is within bonding distance of the surface. It donates 1 hydrogen bond.", "energy_from_the_same_zero_eV": -0.48}], "structure": {"about": "In Å, from the slab's nearest atom, with z along the outward normal.", "cell_ang": [[12.878, 0.0, 0.0], [-6.439, 11.153, 0.0], [0.0, 0.0, 30.0]], "adsorbate": ["O -0.82 -0.93 1.22", "C -1.97 -0.66 1.64", "C -2.92 -1.64 2.00", "C -2.57 -2.96 1.84", "O -1.40 -3.37 1.45", "C -3.53 -4.09 2.19", "F -4.80 -3.68 2.10", "F -3.30 -4.49 3.45", "F -3.36 -5.14 1.38", "C -2.31 0.82 1.85", "F -1.78 1.21 3.03", "F -1.77 1.58 0.89", "F -3.62 1.04 1.89", "H -3.91 -1.37 2.33", "H -0.86 -2.53 1.27"], "nearest_atoms_of_the_slab": ["H 0.00 0.00 0.00", "O 0.53 0.37 -0.73", "H -2.16 -5.97 -0.96", "O -3.51 -3.05 -0.84", "O -2.99 -0.32 -1.00", "O -4.40 1.97 -0.89", "O -1.75 -5.12 -1.20", "H -4.46 -3.26 -0.91", "H -3.36 -1.21 -1.03", "H 0.70 2.04 -0.88", "H 0.20 -4.71 -0.86", "O -2.19 1.78 -2.30", "Si -3.50 0.97 -1.82", "H 1.52 -2.80 -0.96", "H -5.35 1.77 -0.85", "O -2.53 -7.71 -0.83", "O 1.15 -4.51 -0.84", "Si -2.52 -3.86 -1.86", "H -4.00 3.63 -0.94", "H -3.49 -7.89 -0.84", "O -6.34 -3.49 -1.13", "O -1.29 -2.90 -2.29", "Si 1.25 -0.63 -1.79", "H -6.75 -4.36 -0.94", "O 1.92 -1.91 -1.07", "H -1.61 4.86 -0.81", "O 1.05 2.94 -1.07"]}}, "orbital_levels_from_the_vacuum_eV": {"about": "A thin slab's edges differ from a thick crystal's, and may be those of either face. An empty level within 1.2 eV of the vacuum is left out.", "r²SCAN+rVV10": {"clean_slab_over_the_whole_zone": {"highest_filled": -8.37, "lowest_empty": -1.91}, "free_adsorbate": {"highest_filled": -7.6, "lowest_empty": -3.84}, "with_the_adsorbate_on_the_mesh": {"highest_filled": -7.61, "lowest_empty": -3.98, "shares_of_those_on_the_adsorbate": [0.9, 0.97]}}, "HSE06": {"clean_slab_over_the_whole_zone": {"highest_filled": -9.29, "lowest_empty": -1.64}, "free_adsorbate": {"highest_filled": -8.16, "lowest_empty": -3.49}, "with_the_adsorbate_on_the_mesh": {"highest_filled": -8.16, "lowest_empty": -3.63, "shares_of_those_on_the_adsorbate": [0.94, 0.97]}}}, "runs_below": "They are those on the slab with its adsorbate, and any that ran out of memory. The references' had like inputs, and are left out with their warnings. The first steps were stopped after six on purpose, which the DFT code can call a failure.", "run_times": ["relaxations with a learned potential, and not DFT (162 atoms): 73 s on one shared H100.", "search for poses with the learned potential PET-MAD-S 1.6.0 and D3 (162 atoms): 1,713 s on 16 vCPUs (Intel Xeon).", "r²SCAN+rVV10 first steps from several poses in the DFT code, 3 runs (162 atoms): 213 to 435 s each on 8 vCPUs (AMD EPYC).", "r²SCAN+rVV10 relaxation, 4 runs (162 atoms): 144 to 257 s each on 8 vCPUs (AMD EPYC).", "r²SCAN+rVV10 single point, 3 runs (162 atoms): 142 to 215 s each on 8 vCPUs (AMD EPYC).", "rev-vdW-DF2 and RPBE single points (162 atoms): 66 s on 8 vCPUs (AMD EPYC).", "HSE06 single point (162 atoms): 14 s on one H100.", "ωB97M-V single point (162 atoms): 25 s on one H200."]}